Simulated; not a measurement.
{"fragment": "Al(acac)(CH3)2", "formula": "AlC7H13O2", "abbreviations": {"acac": "acetylacetonate, C5H7O2"}, "face": "Cu(111)", "about": "Part of a network of reactions for the thermal atomic layer deposition of Cu on itself. The slab was cut from the crystal at rev-vdW-DF2's lattice (a = 3.608 Å), and is 6.2 Å thick, with its lowest 50% of atoms held. In rev-vdW-DF2's tests of this slab with Cl, CO and an adatom, a finer k-mesh than the energies' moved an energy of adsorption by up to 0.02 eV (1.4%), a wider cell (where the site was the same) by 0.03 eV (2.2%), and more held layers by 0.04 eV (3.0%), where the percentages are of those energies' mean size.", "method": "Plane-wave PAW DFT. rev-vdW-DF2 made the structures and vibrations, from starts that learned potentials proposed, and r²SCAN+rVV10, optB88-vdW and RPBE are single points on those structures. optB88-vdW is close kin to rev-vdW-DF2, so their agreement shows little, and RPBE has no dispersion, so it binds large fragments too weakly. A star marks what is adsorbed. Each fragment is alone in its cell on a clean face, where a film that grows is crowded and rough. Energies are electronic, with no zero-point energy unless they say so. The slab is Cu100, with its lowest 50 atoms held, in a cell of 1.41 nm² by 25 Å, with a dipole correction. Its k-mesh is 2×2 shifted for structures and 3×3 shifted for energies, which are extrapolated from a Gaussian smearing of 0.2 eV. Each energy had a search for lower electronic states. rev-vdW-DF2's also tested for a magnet, and the other methods have spin only where it found one. Free molecules and solids were relaxed in rev-vdW-DF2 too, in cells and meshes of their own, and each method has one cutoff for them and the slab. Atoms count as bonded within 1.22 times the sum of their covalent radii plus 0.1 Å, and hollows of different stacking aren't told apart. Wavenumbers are with the slab held still, so by the reduced mass the stretch of a bond to one of its atoms is too low, by up to about half where that atom is much the lighter.", "search": "The learned potential PET-MAD relaxed 112 starts, which were made by docking it at random sites. It then tried 96 changes to the lowest. Another learned potential relaxed 144 more starts. DFT relaxed 4 of the proposed structures.", "known_errors": ["Against 9 binding energies of H, O and small molecules on Ru, Rh and Ir, derived from measurements, the mean absolute error was 0.33 eV (29% of the mean size) in rev-vdW-DF2, 0.49 (43%) in r²SCAN+rVV10, 0.33 (29%) in optB88-vdW and 0.29 (25%) in RPBE. In rev-vdW-DF2, all of them were too strong. RPBE's error is mostly that of NH₃ and two alkanes, which it binds too weakly or not at all. In rev-vdW-DF2, 7 differences between them of over 0.2 eV (0.61 on average) were 25% off, and 100% had the right sign. So rev-vdW-DF2 missed our pass mark (0.2 eV and 25%, with differences under 50% off and 85% right in sign). Trends between faces are barely tested. No measured case had a halogen, a precursor or a large ligand, or was on Mo or a compound.", "In all 26 whole reactions that were checked against tabulated enthalpies (of metal halides, carbonyls and RuO₄), all four methods put the way from the gaseous precursor to the film too far uphill, by a mean 1.6 to 1.9 eV a molecule (47% to 57% of the mean size). Their spread doesn't show this error, and how it's shared among the steps is unknown.", "A random 75 early fragments were searched again, about three times as hard and from another seed. In rev-vdW-DF2 that found a state over 0.1 eV lower (3% of a mean formation energy) in 6 of them, by at most 0.8 eV. The larger ones among them had had about 50 to 65 starts on PET-MAD, where later ones have 112."], "first_starts_that_became_something_else_on_PET-MAD": {"Al(acac)(CH3)* + CH3*": 43}, "adsorption_energy_eV": {"reaction": "Al(acac)(CH3)2(g) → Al(acac)(CH3)2*", "rev-vdW-DF2": -0.72, "r²SCAN+rVV10": -0.95, "optB88-vdW": -0.9, "RPBE": 0.38, "range": "1.33 eV, 180% of their mean size (0.23 eV without RPBE)", "signs": "differ, but only by RPBE's"}, "formation_energy_eV": {"reaction": "Al(solid) + 7 CH4(g) + 2 H2O(g) → Al(acac)(CH3)2* + 9.5 H2(g)", "rev-vdW-DF2": 3.95, "r²SCAN+rVV10": 4.42, "optB88-vdW": 3.41, "RPBE": 6.17, "range": "2.76 eV, 62% of their mean size (1.01 eV without RPBE)", "signs": "agree"}, "desorption": {"about": "Whole, by detailed balance with an ideal gas, assuming that every collision sticks with no barrier, on 15 sites a nm². It may react sooner. The adsorbate's atoms vibrate harmonically on a rigid slab, with imaginary modes and those under 50 cm⁻¹ raised to that, which understates the entropy of what is loosely bound.", "°C": [200, 300, 400], "rev-vdW-DF2_zero_point_change_on_adsorbing_eV": -0.01, "free_energy_of_adsorption_at_10_Pa_eV": {"rev-vdW-DF2": [0.57, 0.83, 1.09], "r²SCAN+rVV10": [0.34, 0.6, 0.85], "optB88-vdW": [0.39, 0.65, 0.91]}, "log10_rate_constant_per_s": {"rev-vdW-DF2": [9.9, 11.1, 11.9], "r²SCAN+rVV10": [7.4, 9.0, 10.1], "optB88-vdW": [7.9, 9.5, 10.5], "range": [2.5, 2.1, 1.8]}, "unbound_at_this_structure_or_too_weakly_bound_for_a_rate_in": ["RPBE"]}, "in_rev-vdW-DF2": {"bonded": "no bond to the slab", "bonds_to_the_slab_Å": "none, and the nearest contact is 2.06 Å", "own_bonds_Å": {"Al1–C2": 1.98, "Al1–C6": 1.96, "C10–C14": 1.5, "Al1–O15": 1.84, "C14–O15": 1.29, "C14–C16": 1.41, "C16–C18": 1.41, "C18–C19": 1.5, "Al1–O23": 1.84, "C18–O23": 1.29}, "bader_charge_e": 0.01, "bader_charges_e": {"Al1": 2.4, "C2": -0.68, "C6": -0.7, "C10": 0.01, "C14": 0.75, "O15": -1.3, "C16": -0.06, "C18": 0.75, "C19": 0.01, "O23": -1.29}, "work_function_eV": {"clean": 5.04, "with_it": 4.77}, "largest_move_of_a_slab_atom_Å": 0.04, "wavenumbers_cm-1": "17 18 25 42 51 60 69 74 87 99 101 107 150 154 164 179 248 261 318 348 408 473 535 565 590 613 620 639 677 678 683 748 781 933 939 996 1004 1011 1020 1071 1180 1188 1275 1329 1337 1340 1381 1387 1405 1406 1407 1409 1420 1435 1515 1540 2737 2927 2930 2930 2960 2986 2989 2999 3000 3011 3043 3043 3111", "structure_Å": "Al1 0.00 0.00 4.38; C2 -1.16 -0.61 2.90; H3 -0.54 -0.38 1.99; H4 -2.11 -0.06 2.83; H5 -1.37 -1.69 2.90; C6 -0.51 -0.25 6.25; H7 0.24 0.15 6.95; H8 -0.65 -1.32 6.50; H9 -1.46 0.26 6.49; C10 1.68 3.69 3.51; H11 1.45 4.18 4.47; H12 0.91 4.03 2.79; H13 2.67 4.02 3.15; C14 1.59 2.21 3.68; O15 0.44 1.76 4.04; C16 2.72 1.39 3.46; H17 3.65 1.87 3.16; C18 2.73 0.01 3.69; C19 3.99 -0.79 3.52; H20 3.81 -1.61 2.82; H21 4.25 -1.25 4.49; H22 4.82 -0.18 3.17; O23 1.69 -0.66 4.06"}, "run_times": ["a search for a fragment's poses with the learned potential PET-MAD (123 atoms): 1,592 s on 16 vCPUs (AMD EPYC).", "relaxations with a learned potential, and not DFT (123 atoms): 34 s on one shared H100.", "rev-vdW-DF2 relaxation of a slab, 5 runs (100 to 123 atoms): 52 to 824 s each on 16 vCPUs (AMD EPYC, Intel Xeon).", "rev-vdW-DF2 single point on a slab, with a search for lower electronic states, 3 runs (100 to 123 atoms): 39 to 812 s each on 16 vCPUs (AMD EPYC, Intel Xeon).", "r²SCAN+rVV10 single point on a slab, with a search for lower electronic states, 2 runs (100 to 123 atoms): 264 to 1,282 s each on 16 vCPUs (AMD EPYC, Intel Xeon).", "optB88-vdW single point on a slab, with a search for lower electronic states, 2 runs (100 to 123 atoms): 194 to 421 s each on 16 vCPUs (Intel Xeon).", "RPBE single point on a slab, with a search for lower electronic states, 2 runs (100 to 123 atoms): 118 to 161 s each on 16 vCPUs (Intel Xeon).", "rev-vdW-DF2 force constants of an adsorbate by finite differences in the DFT code, 4 runs (123 atoms): 1,023 to 1,603 s each on 16 vCPUs (AMD EPYC)."]}